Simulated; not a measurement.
{"series": "Selective deposition: CoCp(CO)₂ [dicarbonyl(cyclopentadienyl)cobalt], after each inhibitor, on two surfaces. The first is bare Co(0001), and the second is amorphous SiO₂ with 4.1 OH per nm²", "what_changes": "the inhibitor", "about": "These values are gathered from the members' own records, and the series may have further members that aren't given here. A pair of members is compared in the methods that have both. The methods disagree on it if two put it in opposite orders, each by more than any stated margin, and it's otherwise too close to tell if one is within that margin. Signs are counted likewise. A percentage is null where the mean size is within the margin. Agreement between methods doesn't show that they're right.", "quantities": [{"quantity": "the inhibitor's binding energy on the first clean surface less that on the second, in eV, which is negative where the first binds it more strongly", "methods_and_checks": ["Plane-wave PAW DFT, on periodic slabs. Learned potentials quenched any glass and proposed the poses and paths, and r²SCAN+rVV10 refined the lowest, so it gives the structures, bond lengths and charges. The other functionals' energies are single points on those structures, with hybrids only where the slab has a gap. A lower pose or path may exist, and only a few sorts of first reaction were searched. This method's transition states missed our check against measurements: r²SCAN+rVV10 put 18 of 19, mostly of small molecules on silicon and metals, lower against the gas than experiments do, and was off by 0.38 eV on average (76% of their mean size, or 3.7 decades in a rate at 250 °C), and rev-vdW-DF2 by 0.30 eV (59%). A second check judged r²SCAN+rVV10's mean errors by pass marks that we fixed beforehand. Its measurements are mostly of small molecules, and its desorptions mostly of weakly bound ones, near 200 K. The 55 free-energy barriers to desorption from metals were 22% off, mostly too high, which passes, but is no better than guessing one value for all (rev-vdW-DF2 was 30% off, mostly too low, and misses). Without Au and Ag r²SCAN+rVV10's error is 32%, which would miss. The 31 on bare oxides and graphite were 18% off, which passes (rev-vdW-DF2 was 29% off, and misses). The 20 prefactors of desorption were 1.5 decades off, mostly too high, which only just passes, but is no better than guessing one value for all. The 16 free-energy barriers to a first reaction on metals were 26% off, mostly too low, which misses (rev-vdW-DF2 was 26% off, mostly too low, and misses). The 14 free-energy barriers to a layer's decomposition on metals were 51% off, mostly too high, which misses, and is no better than guessing one value for all (rev-vdW-DF2 was 50% off, and misses). The worst was four times too high, in a perfect layer that left its fragments no free site, and 3 more layers gave no value. The 10 chances that a precursor reacts at a collision were 4.2 decades off, too high in 8, which misses, and is no better than guessing one value for all (rev-vdW-DF2 was 4.0 decades off, too high in 8, and misses). About half of those references are our estimates from the dose that saturates a face, whereas the calculation is for its best site. The 12 chances that H₂ or CH₄ reacts at a collision with a metal were 1.6 decades off, too high in 12, which passes (rev-vdW-DF2 was 1.0 decades off, too high in 10, and passes). The 43 full layers' densities were 27% off, which misses. On metals the outcome was right for 42 of 43 molecules that react on heating, and 18 of 27 that leave whole, which misses. Another 5 of its slowest cases hadn't ended. No rate was checked for a precursor of Mo, Ru or Hf, on a native oxide, or for any precursor on a layer. These are calculated steps on ideal slabs, and no forecast of whether or where a film grows, even where the methods agree. A rule that we built on such steps called 22 of 50 published cases of selective deposition rightly (44%), where always saying “no selectivity” gets 25."], "members": [{"member": "AcOH [acetic acid]", "r²SCAN+rVV10": 0.23, "rev-vdW-DF2": 0.33, "optB88-vdW": 0.42}, {"member": "BuSH [butanethiol]", "r²SCAN+rVV10": -0.66, "rev-vdW-DF2": -0.51, "optB88-vdW": -0.26}, {"member": "Hacac [acetylacetone (enol)]", "r²SCAN+rVV10": -0.2, "rev-vdW-DF2": 0.05, "optB88-vdW": 0.32}, {"member": "SiMe₂(NMe₂)₂ [bis(dimethylamino)dimethylsilane]", "note": "Its binding on Co(0001) has these doubts. The bound molecule comes within 2.8 Å of its periodic image, so its energy includes that contact.", "r²SCAN+rVV10": -0.13, "rev-vdW-DF2": 0.13, "optB88-vdW": 0.21}, {"member": "SiMe₃(NMe₂) [(dimethylamino)trimethylsilane]", "r²SCAN+rVV10": 0.0, "rev-vdW-DF2": 0.22, "optB88-vdW": 0.33}, {"member": "aniline", "r²SCAN+rVV10": -0.96, "rev-vdW-DF2": -0.78, "optB88-vdW": -0.32}], "agreement": {"margin": 0.05, "all methods": {"on_each_member's_sign": {"agree": 3, "disagree": 2, "too_close_to_tell": 1}, "on_each_pair's_order": {"agree": 13, "disagree": 1, "too_close_to_tell": 1}}, "rev-vdW-DF2 against r²SCAN+rVV10": {"on_each_member's_sign": {"agree": 3, "disagree": 1, "too_close_to_tell": 2}, "on_each_pair's_order": {"agree": 15, "disagree": 0}, "mean_difference": 0.193, "mean_absolute_difference_as_percent_of_the_mean_size": 53.2, "mean_absolute_difference_in_changes_between_members_as_percent_of_their_mean_size": 14.3}, "optB88-vdW against r²SCAN+rVV10": {"on_each_member's_sign": {"agree": 3, "disagree": 2, "too_close_to_tell": 1}, "on_each_pair's_order": {"agree": 13, "disagree": 1, "too_close_to_tell": 1}, "mean_difference": 0.403, "mean_absolute_difference_as_percent_of_the_mean_size": 111.0, "mean_absolute_difference_in_changes_between_members_as_percent_of_their_mean_size": 36.0}}}]}